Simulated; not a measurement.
{"formula": "GeTaS2", "space_group": "P6_3/mmc", "property": "orbital make-up of the electronic states", "method": {"name": "r²SCAN, with Löwdin's projections of the states", "program": "our DFT code", "known_error": "In our tests on 61 crystals, our DFT code and VASP agreed within 0.05 eV on a centre and 1 point on a share nine times in ten, but another choice of orbitals often changes a share by 10 to 60% of itself, and typically moves a centre by 0.1 eV, or by 0.3 for an early metal's d and 0.7 for a metal's p."}, "notes": ["Our DFT code projects the states on free atoms' orbitals, made orthogonal by Löwdin's method, and our own script averages over energy, so counts and shares are approximate.", "A shell's centre is the mean energy of the middle 80% of its filled states, over all its element's atoms, and its marks are the means around their 10% and 90% points. Its count includes its share of the bonds, so a formally empty shell has one too.", "Energies are from the Fermi level, and states are counted down to −17 eV. A shell may have gaps between its marks, so its centre is a mean and needn't be a level. Weight in a distant band can pull a mark far out, and the centre too.", "Densities of states are of both spins, and are converged to about 5%, except beside narrow peaks and in dips. Those at the Fermi level are averaged over about 0.1 eV, so beside a steep edge they take in its tail.", "The rest of the states lies in shells that aren't named, such as most elements' outer s, or in no orbital, as between the atoms. Most metals' empty p shells aren't projected on, so their neighbours' counts and shares take in part of that weight.", "These states are calculated without spin–orbit coupling, which would split Ta 5d."], "values": {"filled_shells": {"Ge 4s": {"electrons_per_atom": 1.8, "centre_eV": -7.5, "lower_mark_eV": -10.1, "upper_mark_eV": -2.3}, "Ge 4p": {"electrons_per_atom": 2.1, "centre_eV": -3.13, "lower_mark_eV": null, "upper_mark_eV": -0.6}, "Ta 5d": {"electrons_per_atom": 4.0, "centre_eV": null, "lower_mark_eV": null, "upper_mark_eV": -0.4}, "S 3p": {"electrons_per_atom": 4.4, "centre_eV": -4.06, "lower_mark_eV": -6.6, "upper_mark_eV": -2.0}}, "states_at_the_fermi_level_per_eV_per_atom": 0.3, "mean_states_per_eV_per_atom_in_ranges_from_the_fermi_level": {"−1.5 to 0 eV": 0.39, "−0.3 to 0 eV": 0.48, "0 to 0.3 eV": 0.19, "0 to 1.5 eV": 0.19}, "shares_at_the_fermi_level_percent": {"Ta 5d": 51, "Ge 4p": 23, "S 3p": 15, "Ge 4s": 6, "the rest": 5}, "states_at_the_fermi_level_per_eV_per_atom_of_its_element": {"Ge 4s": 0.066, "Ge 4p": 0.28, "Ta 5d": 0.61, "S 3p": 0.09}}, "structure": {"cell": {"a": 3.271, "c": 16.858}, "sites": [["Ge", "2a", 0, 0, 0], ["Ta", "2c", "1/3", "2/3", 0.25], ["S", "4e", 0, 0, 0.1568]], "relaxed_in": "r²SCAN", "starting_structure": "a calculated one from the Alexandria database"}, "ground_state": {"method": "r²SCAN", "program": "our DFT code", "energy_above_hull_meV_per_atom": 130, "magnetic_order": "none"}, "notes_on_the_results": {"notes": ["Part of Ta 5d lies far down, among the s bands, which pull its lower mark down to −9.9 eV, and can pull its centre too, which comes out at −3.32 eV, so neither is given as a value.", "Part of Ge 4p lies far down, among the s bands, which pull its lower mark down to −9.3 eV, so that isn't given as a value.", "Within 1.5 eV of the Fermi level the density of states, per eV and atom and averaged over about 0.1 eV, is highest (0.62) at −0.65 eV. It stays above half of that from −0.97 to −0.03 eV. Within 1.5 eV of the Fermi level it is lowest (0.13) at +0.85 eV."]}, "run_times": {"this_property": ["Our DFT code, r²SCAN single point with density of states (8 atoms, 507 k-points, 2,116-point k-mesh for the density of states): 49 s on 4 vCPUs (Intel Xeon)."]}}